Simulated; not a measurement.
{"formula": "BaCaTe4", "space_group": "P4/nbm", "property": "point defect", "of": {"defect": "interstitial H"}, "method": {"name": "r²SCAN+rVV10 supercell at one k-point, searched from several starting structures in PBEsol, corrected for its size, and set against HSE06's band edges", "program": "VASP 6.6.1, with our DFT code for the band edges and the permittivity, and pydefect 0.10.1 for the correction", "known_error": "This sort of defect wasn't checked systematically, but donors' levels deeper than 0.1 eV were 0.4 eV from measured ones on average, and anion vacancies' 0.6 eV; formation energies were 0.5 eV off for Schottky and Frenkel pairs, nearly all in halides, and a like calculation of neutral oxygen vacancies was 0.8 eV off."}, "notes": ["Charges from +1 to −1 were calculated, in a supercell of 48 atoms whose images lie 13.0 Å apart. There, at one mean-value k-point, away from Γ, VASP relaxed ten defect structures with PBEsol, and then, with r²SCAN+rVV10, the best at each charge that the defect held. A relaxation stops, often at its first step in the second functional, once it is predicted to gain under 4 meV more in the first or 8 meV in the second, and that gain is counted. One that runs out of steps may have up to 50 meV left. The size correction (after Kumagai and Oba) uses a static permittivity of 10.6 to 14.0 by axis.", "H₂ is taken as no richer than at 1000 K and 1 bar, and all else is at 0 K.", "Only its likeliest places were calculated, so a lower one may have been missed. Only the nearest neighbours are listed, so longer bonds may be left out."], "caution": "Some of these results are doubtful; see the notes after them.", "structure": {"origin_choice": 2, "cell": {"a": 7.005, "c": 8.461}, "sites": [["Ba", "2a", 0.25, 0.25, 0], ["Ca", "2b", 0.25, 0.25, 0.5], ["Te", "8m", 0.1091, 0.8909, 0.2734]], "relaxed_in": "r²SCAN+rVV10", "starting_structure": "a calculated one from the Alexandria database"}, "values": {"host_band_gap_eV": 0.85, "stable_charges": [1, -1], "further_charges_may_be_stable": true, "transition_levels": [{"charges": "+1/-1", "above_valence_band_eV": 0.13, "below_conduction_band_eV": 0.72}], "formation_energy_with_fermi_level_at_valence_band_top_eV": {"+1": 1.95, "-1": 2.22}, "formation_energy_with_fermi_level_in_mid_gap_eV": 1.8, "growth_for_these_energies": {"favours_the_defect": "most", "chemical_potentials_from_elements_at_0_K_eV": {"H": -0.71}, "in_equilibrium_with": ["H₂ gas at 1000 K and 1 bar"]}}, "ground_state": {"method": "r²SCAN+rVV10", "program": "our DFT code", "energy_above_hull_meV_per_atom": 34, "magnetic_order": "none"}, "notes_on_the_results": {"notes": ["Aligned by the mean electrostatic potential, HSE06's valence-band top lies 0.20 eV below r²SCAN+rVV10's, and its conduction-band bottom 0.20 eV above r²SCAN+rVV10's, whose gap is 0.46 eV with the supercell's settings. These values leave out spin–orbit coupling, which narrows the ground state's gap by 0.05 eV. Unless it is said below, a deep level stays put while those edges move, so its depth changes by that edge's shift.", "The level (+1/−1) takes more than one electron at once, but there the charge 0 lies 0.05 eV higher with its hole self-trapped (and its self-interaction taken out), so near that a negative U isn't shown.", "At a charge of +1, it has 1 Te at 1.70 Å. At a charge of −1, it has 1 Te at 1.75 Å.", "These further numbers aren't settled. The distortion that traps the hole costs 0.38 eV, so that its light would peak at 0.39 eV.", "H is bonded at −1 as it is at +1, so it isn't a hydride there, and the two electrons are on the host.", "With the Fermi level at the valence-band top, the formation energy is 2.14 eV at a charge of 0. By these runs that charge is never stable.", "The remaining notes are on the crystal's structure and ground state.", "In r²SCAN+rVV10, a gap as narrow as this crystal's is often half the real one, or less."]}, "run_times": {"this_property": ["Our DFT code, r²SCAN single point, 2 runs (12 atoms): 8 s (36 k-points) and 15 s (96 k-points) on 4 vCPUs.", "Our DFT code, r²SCAN single point with band energies, 3 runs (12 atoms): from 11 s (54 k-points, bands at 4 k-points) to 2.0 min (64 k-points, bands at 39 k-points) on 4 vCPUs, summing to 2.4 min.", "Our DFT code, HSE06 single point with band energies (12 atoms, 32 k-points, bands at 1 k-point): 91 s on 16 vCPUs (Intel Xeon 6975P-C).", "Our DFT code, r²SCAN DFPT Γ-point phonons, permittivity and Born charges with their ground state (12 atoms, 64 k-points, further k-points of its own for the field's response): 81 s on 16 vCPUs (AMD EPYC).", "pydefect, finite-size charge corrections, 16 runs: 2 to 3 s each on 4 vCPUs (AMD EPYC), summing to 45 s.", "Its runs, timed or not, include those on the perfect crystal, and any on an element, but not those behind its hull of competing phases."]}}